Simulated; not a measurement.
{"material": "amorphous Sr₀.₇Si₀.₃O₁.₃ on GaN", "family": "amorphous insulators on GaN and silicon carbide", "design": {"channel": "GaN", "host": "Sr", "guest": "Si", "share": 0.3, "nitrogen": 0}, "what": "one periodic stack of amorphous Sr₀.₇Si₀.₃O₁.₃ and GaN(0001), with two interfaces", "formula": "Ga120Sr35H18N120O74Si15", "method": "Quenched from the melt with the learned potential PET-MAD, and partly relaxed in r²SCAN with the channel's inner planes held. The barriers use this stack's line-up, HSE06 edges for the channel, and dielectric-dependent PBE0 edges for the vibrating glass. The channel is two mirrored halves, whose backs are capped with hydrogen and face each other across a gap.", "check_against_measurements": {"summary": "Barriers for holes were compared with 18 photoemission values from three groups, mostly of simple oxides on GaN. A change of insulator within one group's values was 0.63 eV off, against 1.03 eV for predicting no change, but among the metal oxides alone it was hardly better than predicting no change. Barriers for electrons failed the same check (1.6 eV off, no better than no change), and oxynitrides, the interface's own dipole and the other properties are unchecked.", "properties": {"barrier for holes": {"bar": "missed, with an error in a change of 0.63 eV, where 0.5 was allowed and predicting no change gives 1.03", "least_change_taken_as_resolved": "0.65 eV"}}, "failed": {"barrier for electrons": "an error in a change of 1.63 eV, against a bar of 0.50 and 1.60 for predicting no change"}}, "known_limit": "Against 12 measured cases on GaN and SiC, ten of this method's conduction edges were within about 0.8 eV, as often high as low. MgO's was about 3 eV too low, and that of an oxide of Al and Ti 1.5 eV too high. So a change in the barrier for electrons between insulators was no better than predicting none.", "caveats": ["By our own rule, a cell is partly crystallised if its cations' strongest Bragg peak is over half a perfect crystal's. Glassy ones have 0.15 to 0.4 of it, and some lie between.", "The hybrid's gaps of these glasses can miss those of real films by about 2 eV either way. Silica's is 9.9 eV against a measured 8.9 (Afanas'ev and Stesmans, 2000), and MgO's barriers on GaN are 2.3 eV for holes and 0.1 for electrons, against a measured 1.2 and 2.8 (Supardan and colleagues, 2019)."], "quench_ps": 13.8, "partly_crystallised": false, "strongest_bragg_peak_of_the_cations": 0.184, "barriers_ev": {"electrons": 2.081, "holes": 0.531}, "r2scan_gap_at_one_k_point_ev": 1.502, "largest_force_left_ev_angstrom": 0.068, "structure_from_learned_potential": {"lattice_angstrom": [[9.567, 5.524, 0.0], [-9.567, 5.524, 0.0], [0.0, 0.0, 49.864]], "sites_fractional": [["Ga", 0.999, 0.501, 0.5661], ["Ga", 0.1598, 0.8342, 0.5646], ["Ga", 0.0001, 0.9995, 0.5531], ["Ga", 0.1613, 0.3346, 0.564], ["Ga", 0.3353, 0.6761, 0.5634], ["Ga", 0.3282, 0.1684, 0.5643], ["Ga", 0.4958, 0.4994, 0.5547], ["Ga", 0.6633, 0.831, 0.5615], ["Ga", 0.5058, 0.0049, 0.5617], ["Ga", 0.6678, 0.3383, 0.564], ["Ga", 0.833, 0.6684, 0.564], ["Ga", 0.8385, 0.1633, 0.5644], ["N", 0.1662, 0.6697, 0.5512], ["N", 0.3338, 0.0037, 0.5516], ["N", 0.1657, 0.1707, 0.5492], ["N", 0.3296, 0.5039, 0.5504], ["N", 0.5005, 0.836, 0.5486], ["N", 0.4951, 0.3311, 0.5497], ["N", 0.6642, 0.6656, 0.549], ["N", 0.8298, 0.9949, 0.5484], ["N", 0.6727, 0.1719, 0.5506], ["N", 0.8348, 0.5038, 0.5504], ["N", 0.9964, 0.8311, 0.548], ["N", 0.9992, 0.3349, 0.5504], ["Ga", 0.1656, 0.6664, 0.5117], ["Ga", 0.3329, 0.9998, 0.5116], ["Ga", 0.1694, 0.1699, 0.5097], ["Ga", 0.3305, 0.5009, 0.5101], ["Ga", 0.4994, 0.8334, 0.5101], ["Ga", 0.5002, 0.3308, 0.51], ["Ga", 0.669, 0.6685, 0.5097], ["Ga", 0.8307, 0.0001, 0.5093], ["Ga", 0.6681, 0.1678, 0.5113], ["Ga", 0.8343, 0.5003, 0.5115], ["Ga", 0.9998, 0.8303, 0.5093], ["Ga", 0.9993, 0.3341, 0.5115], ["N", 0.0, 0.5, 0.4978], ["N", 0.1667, 0.8333, 0.4978], ["N", 0.0, 0.0, 0.4978], ["N", 0.1667, 0.3333, 0.4978], ["N", 0.3333, 0.6667, 0.4978], ["N", 0.3333, 0.1667, 0.4978], ["N", 0.5, 0.5, 0.4978], ["N", 0.6667, 0.8333, 0.4978], ["N", 0.5, 0.0, 0.4978], ["N", 0.6667, 0.3333, 0.4978], ["N", 0.8333, 0.6667, 0.4978], ["N", 0.8333, 0.1667, 0.4978], ["Ga", 0.0, 0.5, 0.4585], ["Ga", 0.1667, 0.8333, 0.4585], ["Ga", 0.0, 0.0, 0.4585], ["Ga", 0.1667, 0.3333, 0.4585], ["Ga", 0.3333, 0.6667, 0.4585], ["Ga", 0.3333, 0.1667, 0.4585], ["Ga", 0.5, 0.5, 0.4585], ["Ga", 0.6667, 0.8333, 0.4585], ["Ga", 0.5, 0.0, 0.4585], ["Ga", 0.6667, 0.3333, 0.4585], ["Ga", 0.8333, 0.6667, 0.4585], ["Ga", 0.8333, 0.1667, 0.4585], ["N", 0.1667, 0.6667, 0.4457], ["N", 0.3333, 1.0, 0.4457], ["N", 0.1667, 0.1667, 0.4457], ["N", 0.3333, 0.5, 0.4457], ["N", 0.5, 0.8333, 0.4457], ["N", 0.5, 0.3333, 0.4457], ["N", 0.6667, 0.6667, 0.4457], ["N", 0.8333, 1.0, 0.4457], ["N", 0.6667, 0.1667, 0.4457], ["N", 0.8333, 0.5, 0.4457], ["N", 0.0, 0.8333, 0.4457], ["N", 1.0, 0.3333, 0.4457], ["Ga", 0.1667, 0.6667, 0.4064], ["Ga", 0.3333, 1.0, 0.4064], ["Ga", 0.1667, 0.1667, 0.4064], ["Ga", 0.3333, 0.5, 0.4064], ["Ga", 0.5, 0.8333, 0.4064], ["Ga", 0.5, 0.3333, 0.4064], ["Ga", 0.6667, 0.6667, 0.4064], ["Ga", 0.8333, 1.0, 0.4064], ["Ga", 0.6667, 0.1667, 0.4064], ["Ga", 0.8333, 0.5, 0.4064], ["Ga", 0.0, 0.8333, 0.4064], ["Ga", 1.0, 0.3333, 0.4064], ["N", 0.0, 0.5, 0.3936], ["N", 0.1667, 0.8333, 0.3936], ["N", 0.0, 0.0, 0.3936], ["N", 0.1667, 0.3333, 0.3936], ["N", 0.3333, 0.6667, 0.3936], ["N", 0.3333, 0.1667, 0.3936], ["N", 0.5, 0.5, 0.3936], ["N", 0.6667, 0.8333, 0.3936], ["N", 0.5, 0.0, 0.3936], ["N", 0.6667, 0.3333, 0.3936], ["N", 0.8333, 0.6667, 0.3936], ["N", 0.8333, 0.1667, 0.3936], ["Ga", 0.0, 0.5, 0.3543], ["Ga", 0.1667, 0.8333, 0.3543], ["Ga", 0.0, 0.0, 0.3543], ["Ga", 0.1667, 0.3333, 0.3543], ["Ga", 0.3333, 0.6667, 0.3543], ["Ga", 0.3333, 0.1667, 0.3543], ["Ga", 0.5, 0.5, 0.3543], ["Ga", 0.6667, 0.8333, 0.3543], ["Ga", 0.5, 0.0, 0.3543], ["Ga", 0.6667, 0.3333, 0.3543], ["Ga", 0.8333, 0.6667, 0.3543], ["Ga", 0.8333, 0.1667, 0.3543], ["N", 0.1667, 0.6667, 0.3415], ["N", 0.3333, 1.0, 0.3415], ["N", 0.1667, 0.1667, 0.3415], ["N", 0.3333, 0.5, 0.3415], ["N", 0.5, 0.8333, 0.3415], ["N", 0.5, 0.3333, 0.3415], ["N", 0.6667, 0.6667, 0.3415], ["N", 0.8333, 1.0, 0.3415], ["N", 0.6667, 0.1667, 0.3415], ["N", 0.8333, 0.5, 0.3415], ["N", 0.0, 0.8333, 0.3415], ["N", 1.0, 0.3333, 0.3415], ["H", 0.3333, 1.0, 0.321], ["H", 0.1667, 0.1667, 0.321], ["H", 0.3333, 0.5, 0.321], ["H", 0.5, 0.8333, 0.321], ["H", 0.6667, 0.6667, 0.321], ["H", 0.6667, 0.1667, 0.321], ["H", 0.8333, 0.5, 0.321], ["H", 0.0, 0.8333, 0.321], ["H", 1.0, 0.3333, 0.321], ["Ga", 0.9972, 0.492, 0.9971], ["Ga", 0.1646, 0.838, 0.001], ["Ga", 0.9993, 0.0011, 0.0021], ["Ga", 0.1738, 0.3365, 0.0026], ["Ga", 0.335, 0.6666, 0.0018], ["Ga", 0.3362, 0.1689, 0.9999], ["Ga", 0.5042, 0.5044, 0.9984], ["Ga", 0.6703, 0.8322, 0.9966], ["Ga", 0.4969, 0.9962, 0.0026], ["Ga", 0.6667, 0.3298, 0.9997], ["Ga", 0.8358, 0.6618, 0.9958], ["Ga", 0.8289, 0.1623, 0.0031], ["N", 0.1643, 0.6668, 0.0111], ["N", 0.3327, 0.001, 0.0136], ["N", 0.1695, 0.1673, 0.0137], ["N", 0.339, 0.5032, 0.0143], ["N", 0.5032, 0.832, 0.0128], ["N", 0.502, 0.3357, 0.0113], ["N", 0.6718, 0.6665, 0.0111], ["N", 0.8318, 0.997, 0.0133], ["N", 0.6633, 0.1649, 0.0145], ["N", 0.8338, 0.496, 0.0116], ["N", 0.9956, 0.8305, 0.0128], ["N", 0.0011, 0.3301, 0.0128], ["Ga", 0.1657, 0.6662, 0.0514], ["Ga", 0.3331, 0.0003, 0.0526], ["Ga", 0.1673, 0.1666, 0.0526], ["Ga", 0.3352, 0.5007, 0.0528], ["Ga", 0.5016, 0.833, 0.052], ["Ga", 0.5006, 0.3343, 0.0514], ["Ga", 0.6681, 0.667, 0.0506], ["Ga", 0.8323, 0.9985, 0.0523], ["Ga", 0.6662, 0.1672, 0.053], ["Ga", 0.8337, 0.5002, 0.051], ["Ga", 0.9982, 0.8316, 0.0519], ["Ga", 0.0003, 0.3338, 0.0521], ["N", 0.0, 0.5, 0.0649], ["N", 0.1667, 0.8333, 0.0649], ["N", 0.0, 0.0, 0.0649], ["N", 0.1667, 0.3333, 0.0649], ["N", 0.3333, 0.6667, 0.0649], ["N", 0.3333, 0.1667, 0.0649], ["N", 0.5, 0.5, 0.0649], ["N", 0.6667, 0.8333, 0.0649], ["N", 0.5, 0.0, 0.0649], ["N", 0.6667, 0.3333, 0.0649], ["N", 0.8333, 0.6667, 0.0649], ["N", 0.8333, 0.1667, 0.0649], ["Ga", 0.0, 0.5, 0.1042], ["Ga", 0.1667, 0.8333, 0.1042], ["Ga", 0.0, 0.0, 0.1042], ["Ga", 0.1667, 0.3333, 0.1042], ["Ga", 0.3333, 0.6667, 0.1042], ["Ga", 0.3333, 0.1667, 0.1042], ["Ga", 0.5, 0.5, 0.1042], ["Ga", 0.6667, 0.8333, 0.1042], ["Ga", 0.5, 0.0, 0.1042], ["Ga", 0.6667, 0.3333, 0.1042], ["Ga", 0.8333, 0.6667, 0.1042], ["Ga", 0.8333, 0.1667, 0.1042], ["N", 0.1667, 0.6667, 0.117], ["N", 0.3333, 1.0, 0.117], ["N", 0.1667, 0.1667, 0.117], ["N", 0.3333, 0.5, 0.117], ["N", 0.5, 0.8333, 0.117], ["N", 0.5, 0.3333, 0.117], ["N", 0.6667, 0.6667, 0.117], ["N", 0.8333, 1.0, 0.117], ["N", 0.6667, 0.1667, 0.117], ["N", 0.8333, 0.5, 0.117], ["N", 0.0, 0.8333, 0.117], ["N", 1.0, 0.3333, 0.117], ["Ga", 0.1667, 0.6667, 0.1563], ["Ga", 0.3333, 1.0, 0.1563], ["Ga", 0.1667, 0.1667, 0.1563], ["Ga", 0.3333, 0.5, 0.1563], ["Ga", 0.5, 0.8333, 0.1563], ["Ga", 0.5, 0.3333, 0.1563], ["Ga", 0.6667, 0.6667, 0.1563], ["Ga", 0.8333, 1.0, 0.1563], ["Ga", 0.6667, 0.1667, 0.1563], ["Ga", 0.8333, 0.5, 0.1563], ["Ga", 0.0, 0.8333, 0.1563], ["Ga", 1.0, 0.3333, 0.1563], ["N", 0.0, 0.5, 0.1691], ["N", 0.1667, 0.8333, 0.1691], ["N", 0.0, 0.0, 0.1691], ["N", 0.1667, 0.3333, 0.1691], ["N", 0.3333, 0.6667, 0.1691], ["N", 0.3333, 0.1667, 0.1691], ["N", 0.5, 0.5, 0.1691], ["N", 0.6667, 0.8333, 0.1691], ["N", 0.5, 0.0, 0.1691], ["N", 0.6667, 0.3333, 0.1691], ["N", 0.8333, 0.6667, 0.1691], ["N", 0.8333, 0.1667, 0.1691], ["Ga", 0.0, 0.5, 0.2083], ["Ga", 0.1667, 0.8333, 0.2083], ["Ga", 0.0, 0.0, 0.2083], ["Ga", 0.1667, 0.3333, 0.2083], ["Ga", 0.3333, 0.6667, 0.2083], ["Ga", 0.3333, 0.1667, 0.2083], ["Ga", 0.5, 0.5, 0.2083], ["Ga", 0.6667, 0.8333, 0.2083], ["Ga", 0.5, 0.0, 0.2083], ["Ga", 0.6667, 0.3333, 0.2083], ["Ga", 0.8333, 0.6667, 0.2083], ["Ga", 0.8333, 0.1667, 0.2083], ["N", 0.1667, 0.6667, 0.2212], ["N", 0.3333, 1.0, 0.2212], ["N", 0.1667, 0.1667, 0.2212], ["N", 0.3333, 0.5, 0.2212], ["N", 0.5, 0.8333, 0.2212], ["N", 0.5, 0.3333, 0.2212], ["N", 0.6667, 0.6667, 0.2212], ["N", 0.8333, 1.0, 0.2212], ["N", 0.6667, 0.1667, 0.2212], ["N", 0.8333, 0.5, 0.2212], ["N", 0.0, 0.8333, 0.2212], ["N", 1.0, 0.3333, 0.2212], ["H", 0.3333, 1.0, 0.2416], ["H", 0.1667, 0.1667, 0.2416], ["H", 0.3333, 0.5, 0.2416], ["H", 0.5, 0.8333, 0.2416], ["H", 0.6667, 0.6667, 0.2416], ["H", 0.6667, 0.1667, 0.2416], ["H", 0.8333, 0.5, 0.2416], ["H", 0.0, 0.8333, 0.2416], ["H", 1.0, 0.3333, 0.2416], ["O", 0.6513, 0.3474, 0.5996], ["Sr", 0.1372, 0.6563, 0.7039], ["O", 0.7408, 0.8378, 0.7253], ["Sr", 0.9001, 0.9384, 0.6179], ["O", 0.2169, 0.7227, 0.8526], ["O", 0.3199, 0.1837, 0.8129], ["Sr", 0.7846, 0.2648, 0.6226], ["Sr", 0.7723, 0.1646, 0.8805], ["O", 0.0543, 0.8083, 0.7148], ["Sr", 0.0378, 0.2549, 0.679], ["Sr", 0.4489, 0.3334, 0.6769], ["O", 0.853, 0.6492, 0.9595], ["Si", 0.751, 0.841, 0.8752], ["Si", 0.2974, 0.5838, 0.7627], ["O", 0.1641, 0.8761, 0.9638], ["Sr", 0.2045, 0.55, 0.6344], ["O", 0.2385, 0.4869, 0.6827], ["Si", 0.3381, 0.5078, 0.9527], ["Sr", 0.4415, 0.9167, 0.7653], ["Sr", 0.6913, 0.8651, 0.797], ["O", 0.4088, 0.0689, 0.726], ["O", 0.8676, 0.4524, 0.7068], ["O", 0.3818, 0.3938, 0.6342], ["Si", 0.7905, 0.5644, 0.7831], ["O", 0.3884, 0.2519, 0.879], ["Sr", 0.6931, 0.2757, 0.7415], ["O", 0.3133, 0.1492, 0.9627], ["O", 0.9144, 0.3904, 0.8403], ["O", 0.5331, 0.8679, 0.643], ["Sr", 0.8509, 0.8264, 0.9335], ["O", 0.8601, 0.1296, 0.5989], ["Sr", 0.4108, 0.0998, 0.9154], ["O", 0.6538, 0.2855, 0.9624], ["Si", 0.2473, 0.2652, 0.6198], ["O", 0.3174, 0.5177, 0.733], ["O", 0.9229, 0.6716, 0.802], ["O", 0.6516, 0.3834, 0.8932], ["O", 0.9122, 0.0002, 0.7646], ["O", 0.511, 0.173, 0.7798], ["O", 0.7426, 0.4619, 0.6617], ["O", 0.4062, 0.7465, 0.7015], ["O", 0.9591, 0.4154, 0.6593], ["O", 0.5478, 0.1496, 0.8622], ["O", 0.6836, 0.8397, 0.9605], ["O", 0.151, 0.0182, 0.9214], ["Sr", 0.0343, 0.8483, 0.761], ["Sr", 0.4625, 0.774, 0.8514], ["Si", 0.178, 0.7829, 0.8799], ["O", 0.5147, 0.342, 0.7268], ["Sr", 0.128, 0.0921, 0.8781], ["O", 0.8761, 0.9964, 0.8847], ["Sr", 0.4974, 0.5221, 0.8924], ["O", 0.3746, 0.1034, 0.6639], ["Si", 0.3703, 0.1916, 0.7295], ["O", 0.2041, 0.4447, 0.7808], ["O", 0.1241, 0.1621, 0.6409], ["O", 0.7993, 0.4193, 0.7824], ["O", 0.1536, 0.9054, 0.8679], ["O", 0.2507, 0.1921, 0.7098], ["O", 0.3163, 0.5163, 0.9208], ["O", 0.8137, 0.6233, 0.7521], ["Si", 0.8138, 0.9948, 0.7387], ["Sr", 0.6786, 0.2397, 0.8168], ["O", 0.6059, 0.8096, 0.8909], ["O", 0.5133, 0.5805, 0.6945], ["Sr", 0.8464, 0.5865, 0.8551], ["O", 0.1875, 0.3445, 0.6002], ["O", 0.6439, 0.5561, 0.7918], ["O", 0.1216, 0.8477, 0.599], ["O", 0.9209, 0.1169, 0.7176], ["Si", 0.3495, 0.1265, 0.7855], ["Sr", 0.3236, 0.9774, 0.6246], ["Sr", 0.9753, 0.6628, 0.6309], ["O", 0.6017, 0.3963, 0.8426], ["Sr", 0.6312, 0.5188, 0.6242], ["O", 0.2112, 0.3663, 0.966], ["O", 0.5064, 0.0064, 0.9651], ["O", 0.6421, 0.1144, 0.9226], ["Sr", 0.4282, 0.4352, 0.8182], ["O", 0.4564, 0.6815, 0.7739], ["O", 0.1808, 0.7721, 0.6578], ["Si", 0.5223, 0.8492, 0.6112], ["O", 0.0252, 0.021, 0.9647], ["O", 0.6453, 0.8243, 0.5986], ["Sr", 0.4801, 0.9974, 0.685], ["O", 0.7768, 0.7158, 0.886], ["O", 0.3108, 0.8432, 0.9012], ["Sr", 0.0033, 0.2567, 0.9417], ["O", 0.4834, 0.5151, 0.9612], ["Sr", 0.1216, 0.4789, 0.8726], ["Sr", 0.1528, 0.6813, 0.9399], ["Sr", 0.5755, 0.5838, 0.746], ["O", 0.2955, 0.1736, 0.6005], ["O", 0.2586, 0.9562, 0.786], ["O", 0.6946, 0.031, 0.7498], ["Sr", 0.8245, 0.6596, 0.7029], ["O", 0.7918, 0.1455, 0.9663], ["O", 0.3623, 0.5275, 0.8548], ["O", 0.856, 0.8156, 0.6597], ["Sr", 0.1331, 0.9718, 0.68], ["O", 0.3358, 0.6497, 0.9641], ["O", 0.2948, 0.1805, 0.7594], ["Sr", 0.513, 0.8351, 0.9321], ["O", 0.3717, 0.7138, 0.6005], ["O", 0.7187, 0.2136, 0.6767], ["O", 0.5249, 0.9893, 0.5985], ["Sr", 0.8212, 0.4567, 0.929], ["O", 0.817, 0.6951, 0.599], ["O", 0.9532, 0.3361, 0.9038], ["O", 0.5351, 0.9473, 0.8136], ["O", 0.0022, 0.4948, 0.6022], ["O", 0.0421, 0.6508, 0.894], ["O", 0.7186, 0.8316, 0.8433], ["Si", 0.3714, 0.5856, 0.7016], ["Sr", 0.0468, 0.5344, 0.8029], ["Si", 0.6528, 0.1406, 0.9546], ["O", 0.2165, 0.6693, 0.7576], ["Si", 0.8189, 0.3834, 0.6773], ["O", 0.9988, 0.468, 0.961], ["Sr", 0.3368, 0.9787, 0.8338], ["Si", 0.5466, 0.2947, 0.8688], ["Sr", 0.6605, 0.8252, 0.6797], ["Sr", 0.1154, 0.2387, 0.7506], ["Si", 0.164, 0.0186, 0.9535]]}, "structure_after_r2scan": {"lattice_angstrom": [[9.567, 5.524, 0.0], [-9.567, 5.524, 0.0], [0.0, 0.0, 49.864]], "sites_fractional": [["Ga", 0.0008, 0.5004, 0.5664], ["Ga", 0.16, 0.8344, 0.5648], ["Ga", 0.0014, 0.9994, 0.5537], ["Ga", 0.1641, 0.3335, 0.565], ["Ga", 0.3369, 0.6757, 0.5639], ["Ga", 0.3309, 0.1672, 0.5642], ["Ga", 0.4969, 0.499, 0.5551], ["Ga", 0.6652, 0.8299, 0.5616], ["Ga", 0.5079, 0.004, 0.562], ["Ga", 0.6691, 0.339, 0.5644], ["Ga", 0.8341, 0.6678, 0.5638], ["Ga", 0.8402, 0.1622, 0.5646], ["N", 0.1679, 0.6699, 0.5515], ["N", 0.3357, 0.0024, 0.5516], ["N", 0.1677, 0.1702, 0.5495], ["N", 0.3305, 0.5036, 0.5507], ["N", 0.5022, 0.8352, 0.5488], ["N", 0.4968, 0.3311, 0.5497], ["N", 0.6651, 0.6649, 0.5489], ["N", 0.8308, 0.9942, 0.5484], ["N", 0.6741, 0.1719, 0.5508], ["N", 0.8367, 0.5033, 0.5504], ["N", 0.9978, 0.8312, 0.5479], ["N", 0.0022, 0.3346, 0.5508], ["Ga", 0.1658, 0.6664, 0.512], ["Ga", 0.3333, 0.9996, 0.5118], ["Ga", 0.1694, 0.17, 0.51], ["Ga", 0.3305, 0.5009, 0.5105], ["Ga", 0.4995, 0.8333, 0.5103], ["Ga", 0.5004, 0.3309, 0.5102], ["Ga", 0.6689, 0.6683, 0.5098], ["Ga", 0.8309, 0.0, 0.5095], ["Ga", 0.6684, 0.168, 0.5116], ["Ga", 0.8346, 0.5002, 0.5117], ["Ga", 0.9998, 0.8304, 0.5094], ["Ga", 1.0, 0.3342, 0.5118], ["N", 0.0, 0.5, 0.4978], ["N", 0.1667, 0.8333, 0.4978], ["N", 0.0, 0.0, 0.4978], ["N", 0.1667, 0.3333, 0.4978], ["N", 0.3333, 0.6667, 0.4978], ["N", 0.3333, 0.1667, 0.4978], ["N", 0.5, 0.5, 0.4978], ["N", 0.6667, 0.8333, 0.4978], ["N", 0.5, 0.0, 0.4978], ["N", 0.6667, 0.3333, 0.4978], ["N", 0.8333, 0.6667, 0.4978], ["N", 0.8333, 0.1667, 0.4978], ["Ga", 0.0, 0.5, 0.4585], ["Ga", 0.1667, 0.8333, 0.4585], ["Ga", 0.0, 0.0, 0.4585], ["Ga", 0.1667, 0.3333, 0.4585], ["Ga", 0.3333, 0.6667, 0.4585], ["Ga", 0.3333, 0.1667, 0.4585], ["Ga", 0.5, 0.5, 0.4585], ["Ga", 0.6667, 0.8333, 0.4585], ["Ga", 0.5, 0.0, 0.4585], ["Ga", 0.6667, 0.3333, 0.4585], ["Ga", 0.8333, 0.6667, 0.4585], ["Ga", 0.8333, 0.1667, 0.4585], ["N", 0.1667, 0.6667, 0.4457], ["N", 0.3333, 1.0, 0.4457], ["N", 0.1667, 0.1667, 0.4457], ["N", 0.3333, 0.5, 0.4457], ["N", 0.5, 0.8333, 0.4457], ["N", 0.5, 0.3333, 0.4457], ["N", 0.6667, 0.6667, 0.4457], ["N", 0.8333, 1.0, 0.4457], ["N", 0.6667, 0.1667, 0.4457], ["N", 0.8333, 0.5, 0.4457], ["N", 0.0, 0.8333, 0.4457], ["N", 1.0, 0.3333, 0.4457], ["Ga", 0.1667, 0.6667, 0.4064], ["Ga", 0.3333, 1.0, 0.4064], ["Ga", 0.1667, 0.1667, 0.4064], ["Ga", 0.3333, 0.5, 0.4064], ["Ga", 0.5, 0.8333, 0.4064], ["Ga", 0.5, 0.3333, 0.4064], ["Ga", 0.6667, 0.6667, 0.4064], ["Ga", 0.8333, 1.0, 0.4064], ["Ga", 0.6667, 0.1667, 0.4064], ["Ga", 0.8333, 0.5, 0.4064], ["Ga", 0.0, 0.8333, 0.4064], ["Ga", 1.0, 0.3333, 0.4064], ["N", 0.0, 0.5, 0.3936], ["N", 0.1667, 0.8333, 0.3936], ["N", 0.0, 0.0, 0.3936], ["N", 0.1667, 0.3333, 0.3936], ["N", 0.3333, 0.6667, 0.3936], ["N", 0.3333, 0.1667, 0.3936], ["N", 0.5, 0.5, 0.3936], ["N", 0.6667, 0.8333, 0.3936], ["N", 0.5, 0.0, 0.3936], ["N", 0.6667, 0.3333, 0.3936], ["N", 0.8333, 0.6667, 0.3936], ["N", 0.8333, 0.1667, 0.3936], ["Ga", 0.0, 0.5, 0.3543], ["Ga", 0.1667, 0.8333, 0.3543], ["Ga", 0.0, 0.0, 0.3543], ["Ga", 0.1667, 0.3333, 0.3543], ["Ga", 0.3333, 0.6667, 0.3543], ["Ga", 0.3333, 0.1667, 0.3543], ["Ga", 0.5, 0.5, 0.3543], ["Ga", 0.6667, 0.8333, 0.3543], ["Ga", 0.5, 0.0, 0.3543], ["Ga", 0.6667, 0.3333, 0.3543], ["Ga", 0.8333, 0.6667, 0.3543], ["Ga", 0.8333, 0.1667, 0.3543], ["N", 0.1667, 0.6667, 0.3415], ["N", 0.3333, 1.0, 0.3415], ["N", 0.1667, 0.1667, 0.3415], ["N", 0.3333, 0.5, 0.3415], ["N", 0.5, 0.8333, 0.3415], ["N", 0.5, 0.3333, 0.3415], ["N", 0.6667, 0.6667, 0.3415], ["N", 0.8333, 1.0, 0.3415], ["N", 0.6667, 0.1667, 0.3415], ["N", 0.8333, 0.5, 0.3415], ["N", 0.0, 0.8333, 0.3415], ["N", 1.0, 0.3333, 0.3415], ["H", 0.3333, 1.0, 0.321], ["H", 0.1667, 0.1667, 0.321], ["H", 0.3333, 0.5, 0.321], ["H", 0.5, 0.8333, 0.321], ["H", 0.6667, 0.6667, 0.321], ["H", 0.6667, 0.1667, 0.321], ["H", 0.8333, 0.5, 0.321], ["H", 0.0, 0.8333, 0.321], ["H", 1.0, 0.3333, 0.321], ["Ga", 0.9952, 0.4908, 0.9968], ["Ga", 0.1635, 0.8395, 0.0014], ["Ga", 0.9973, 0.0007, 0.0026], ["Ga", 0.1729, 0.3366, 0.0023], ["Ga", 0.334, 0.6667, 0.0014], ["Ga", 0.3343, 0.1687, 0.0003], ["Ga", 0.5028, 0.5041, 0.9987], ["Ga", 0.6677, 0.8315, 0.9962], ["Ga", 0.4966, 0.996, 0.0025], ["Ga", 0.6658, 0.3283, 0.999], ["Ga", 0.8351, 0.6611, 0.996], ["Ga", 0.829, 0.1624, 0.003], ["N", 0.1631, 0.6673, 0.0109], ["N", 0.3328, 0.0017, 0.0137], ["N", 0.1683, 0.1676, 0.0139], ["N", 0.3377, 0.5033, 0.0144], ["N", 0.5018, 0.8314, 0.0128], ["N", 0.5018, 0.3352, 0.0113], ["N", 0.6711, 0.6667, 0.0111], ["N", 0.8296, 0.9961, 0.0134], ["N", 0.6631, 0.1647, 0.0144], ["N", 0.8321, 0.4945, 0.0115], ["N", 0.9944, 0.8307, 0.0132], ["N", 0.0006, 0.3302, 0.0128], ["Ga", 0.1654, 0.6661, 0.0512], ["Ga", 0.3332, 0.0004, 0.0525], ["Ga", 0.1671, 0.1669, 0.0526], ["Ga", 0.3349, 0.5008, 0.0527], ["Ga", 0.5014, 0.8328, 0.0519], ["Ga", 0.5008, 0.3344, 0.0513], ["Ga", 0.6682, 0.6673, 0.0505], ["Ga", 0.8318, 0.9983, 0.0522], ["Ga", 0.6661, 0.1672, 0.0528], ["Ga", 0.8333, 0.4998, 0.0508], ["Ga", 0.9979, 0.8316, 0.052], ["Ga", 0.0003, 0.3338, 0.052], ["N", 0.0, 0.5, 0.0649], ["N", 0.1667, 0.8333, 0.0649], ["N", 0.0, 0.0, 0.0649], ["N", 0.1667, 0.3333, 0.0649], ["N", 0.3333, 0.6667, 0.0649], ["N", 0.3333, 0.1667, 0.0649], ["N", 0.5, 0.5, 0.0649], ["N", 0.6667, 0.8333, 0.0649], ["N", 0.5, 0.0, 0.0649], ["N", 0.6667, 0.3333, 0.0649], ["N", 0.8333, 0.6667, 0.0649], ["N", 0.8333, 0.1667, 0.0649], ["Ga", 0.0, 0.5, 0.1042], ["Ga", 0.1667, 0.8333, 0.1042], ["Ga", 0.0, 0.0, 0.1042], ["Ga", 0.1667, 0.3333, 0.1042], ["Ga", 0.3333, 0.6667, 0.1042], ["Ga", 0.3333, 0.1667, 0.1042], ["Ga", 0.5, 0.5, 0.1042], ["Ga", 0.6667, 0.8333, 0.1042], ["Ga", 0.5, 0.0, 0.1042], ["Ga", 0.6667, 0.3333, 0.1042], ["Ga", 0.8333, 0.6667, 0.1042], ["Ga", 0.8333, 0.1667, 0.1042], ["N", 0.1667, 0.6667, 0.117], ["N", 0.3333, 1.0, 0.117], ["N", 0.1667, 0.1667, 0.117], ["N", 0.3333, 0.5, 0.117], ["N", 0.5, 0.8333, 0.117], ["N", 0.5, 0.3333, 0.117], ["N", 0.6667, 0.6667, 0.117], ["N", 0.8333, 1.0, 0.117], ["N", 0.6667, 0.1667, 0.117], ["N", 0.8333, 0.5, 0.117], ["N", 0.0, 0.8333, 0.117], ["N", 1.0, 0.3333, 0.117], ["Ga", 0.1667, 0.6667, 0.1563], ["Ga", 0.3333, 1.0, 0.1563], ["Ga", 0.1667, 0.1667, 0.1563], ["Ga", 0.3333, 0.5, 0.1563], ["Ga", 0.5, 0.8333, 0.1563], ["Ga", 0.5, 0.3333, 0.1563], ["Ga", 0.6667, 0.6667, 0.1563], ["Ga", 0.8333, 1.0, 0.1563], ["Ga", 0.6667, 0.1667, 0.1563], ["Ga", 0.8333, 0.5, 0.1563], ["Ga", 0.0, 0.8333, 0.1563], ["Ga", 1.0, 0.3333, 0.1563], ["N", 0.0, 0.5, 0.1691], ["N", 0.1667, 0.8333, 0.1691], ["N", 0.0, 0.0, 0.1691], ["N", 0.1667, 0.3333, 0.1691], ["N", 0.3333, 0.6667, 0.1691], ["N", 0.3333, 0.1667, 0.1691], ["N", 0.5, 0.5, 0.1691], ["N", 0.6667, 0.8333, 0.1691], ["N", 0.5, 0.0, 0.1691], ["N", 0.6667, 0.3333, 0.1691], ["N", 0.8333, 0.6667, 0.1691], ["N", 0.8333, 0.1667, 0.1691], ["Ga", 0.0, 0.5, 0.2083], ["Ga", 0.1667, 0.8333, 0.2083], ["Ga", 0.0, 0.0, 0.2083], ["Ga", 0.1667, 0.3333, 0.2083], ["Ga", 0.3333, 0.6667, 0.2083], ["Ga", 0.3333, 0.1667, 0.2083], ["Ga", 0.5, 0.5, 0.2083], ["Ga", 0.6667, 0.8333, 0.2083], ["Ga", 0.5, 0.0, 0.2083], ["Ga", 0.6667, 0.3333, 0.2083], ["Ga", 0.8333, 0.6667, 0.2083], ["Ga", 0.8333, 0.1667, 0.2083], ["N", 0.1667, 0.6667, 0.2212], ["N", 0.3333, 1.0, 0.2212], ["N", 0.1667, 0.1667, 0.2212], ["N", 0.3333, 0.5, 0.2212], ["N", 0.5, 0.8333, 0.2212], ["N", 0.5, 0.3333, 0.2212], ["N", 0.6667, 0.6667, 0.2212], ["N", 0.8333, 1.0, 0.2212], ["N", 0.6667, 0.1667, 0.2212], ["N", 0.8333, 0.5, 0.2212], ["N", 0.0, 0.8333, 0.2212], ["N", 1.0, 0.3333, 0.2212], ["H", 0.3333, 1.0, 0.2416], ["H", 0.1667, 0.1667, 0.2416], ["H", 0.3333, 0.5, 0.2416], ["H", 0.5, 0.8333, 0.2416], ["H", 0.6667, 0.6667, 0.2416], ["H", 0.6667, 0.1667, 0.2416], ["H", 0.8333, 0.5, 0.2416], ["H", 0.0, 0.8333, 0.2416], ["H", 1.0, 0.3333, 0.2416], ["O", 0.6564, 0.353, 0.5999], ["Sr", 0.1553, 0.6543, 0.7064], ["O", 0.7682, 0.8362, 0.723], ["Sr", 0.9108, 0.9397, 0.6178], ["O", 0.2431, 0.7298, 0.8568], ["O", 0.3837, 0.1955, 0.8119], ["Sr", 0.7919, 0.2687, 0.6222], ["Sr", 0.7604, 0.1465, 0.8796], ["O", 0.0724, 0.8074, 0.7151], ["Sr", 0.0718, 0.2518, 0.6797], ["Sr", 0.4876, 0.3218, 0.6763], ["O", 0.8558, 0.6498, 0.9599], ["Si", 0.7452, 0.8271, 0.8739], ["Si", 0.318, 0.5705, 0.7637], ["O", 0.1605, 0.8811, 0.9645], ["Sr", 0.2049, 0.5511, 0.6363], ["O", 0.251, 0.4921, 0.6835], ["Si", 0.3374, 0.5084, 0.9525], ["Sr", 0.4544, 0.9052, 0.7648], ["Sr", 0.7095, 0.8757, 0.7961], ["O", 0.3999, 0.0464, 0.7247], ["O", 0.8968, 0.4631, 0.7061], ["O", 0.3903, 0.3822, 0.6362], ["Si", 0.8157, 0.5535, 0.7796], ["O", 0.374, 0.2225, 0.8763], ["Sr", 0.7156, 0.2566, 0.7383], ["O", 0.3069, 0.1516, 0.9633], ["O", 0.918, 0.4206, 0.8389], ["O", 0.5398, 0.8648, 0.6433], ["Sr", 0.8449, 0.8216, 0.9339], ["O", 0.8652, 0.1301, 0.5988], ["Sr", 0.4165, 0.1197, 0.9198], ["O", 0.6538, 0.2806, 0.9618], ["Si", 0.2576, 0.2599, 0.6202], ["O", 0.3361, 0.5091, 0.7334], ["O", 0.9393, 0.6666, 0.7994], ["O", 0.6115, 0.3476, 0.8995], ["O", 0.9312, 0.998, 0.7635], ["O", 0.5376, 0.1598, 0.7753], ["O", 0.7649, 0.4607, 0.6605], ["O", 0.4287, 0.7428, 0.7033], ["O", 0.9551, 0.3753, 0.6602], ["O", 0.5682, 0.1654, 0.8587], ["O", 0.6747, 0.8359, 0.9601], ["O", 0.1441, 0.0225, 0.9218], ["Sr", 0.0521, 0.8506, 0.7613], ["Sr", 0.4599, 0.743, 0.8456], ["Si", 0.1816, 0.7849, 0.8813], ["O", 0.531, 0.3246, 0.7253], ["Sr", 0.122, 0.0793, 0.877], ["O", 0.8685, 0.9861, 0.8815], ["Sr", 0.4915, 0.5107, 0.8901], ["O", 0.3821, 0.0902, 0.6633], ["Si", 0.3809, 0.181, 0.7286], ["O", 0.2217, 0.4306, 0.7813], ["O", 0.1319, 0.1505, 0.6402], ["O", 0.8429, 0.4203, 0.7763], ["O", 0.1362, 0.8848, 0.8652], ["O", 0.2628, 0.1891, 0.7097], ["O", 0.3208, 0.5169, 0.9206], ["O", 0.8266, 0.6287, 0.751], ["Si", 0.8315, 0.9887, 0.7376], ["Sr", 0.6807, 0.2889, 0.8152], ["O", 0.5969, 0.8045, 0.8866], ["O", 0.5259, 0.569, 0.6942], ["Sr", 0.8645, 0.622, 0.8508], ["O", 0.2004, 0.3437, 0.6009], ["O", 0.6583, 0.4988, 0.791], ["O", 0.1204, 0.8514, 0.599], ["O", 0.9349, 0.1183, 0.7173], ["Si", 0.3824, 0.1245, 0.7838], ["Sr", 0.3265, 0.9673, 0.6243], ["Sr", 0.9762, 0.6654, 0.6311], ["O", 0.6047, 0.4216, 0.8496], ["Sr", 0.638, 0.5255, 0.6252], ["O", 0.2075, 0.368, 0.9658], ["O", 0.5068, 0.0038, 0.9653], ["O", 0.6406, 0.1037, 0.9225], ["Sr", 0.4351, 0.432, 0.8167], ["O", 0.476, 0.6577, 0.7762], ["O", 0.1853, 0.7547, 0.6572], ["Si", 0.5272, 0.8476, 0.6115], ["O", 0.0187, 0.0214, 0.9653], ["O", 0.6489, 0.8219, 0.5987], ["Sr", 0.4866, 0.9847, 0.6854], ["O", 0.7691, 0.7073, 0.8884], ["O", 0.3024, 0.8603, 0.9046], ["Sr", 0.0026, 0.2561, 0.9403], ["O", 0.48, 0.5126, 0.962], ["Sr", 0.1112, 0.4761, 0.8716], ["Sr", 0.1458, 0.686, 0.9409], ["Sr", 0.5829, 0.5531, 0.7463], ["O", 0.3066, 0.1707, 0.6005], ["O", 0.2784, 0.9567, 0.7863], ["O", 0.7064, 0.0133, 0.7493], ["Sr", 0.8437, 0.6616, 0.7025], ["O", 0.7945, 0.1446, 0.9663], ["O", 0.3415, 0.4982, 0.8534], ["O", 0.8649, 0.8057, 0.6583], ["Sr", 0.1482, 0.9688, 0.6805], ["O", 0.3337, 0.6498, 0.9639], ["O", 0.3184, 0.1813, 0.7595], ["Sr", 0.5053, 0.8313, 0.9292], ["O", 0.3743, 0.7135, 0.601], ["O", 0.7044, 0.2191, 0.6839], ["O", 0.5301, 0.988, 0.5988], ["Sr", 0.8203, 0.4541, 0.9265], ["O", 0.8192, 0.6954, 0.5986], ["O", 0.9405, 0.3268, 0.9025], ["O", 0.5358, 0.9251, 0.8124], ["O", 0.0032, 0.4946, 0.6026], ["O", 0.0455, 0.6488, 0.8948], ["O", 0.724, 0.7972, 0.8415], ["Si", 0.388, 0.5799, 0.7021], ["Sr", 0.0636, 0.5284, 0.801], ["Si", 0.6541, 0.1354, 0.9542], ["O", 0.2414, 0.6607, 0.7593], ["Si", 0.8313, 0.3783, 0.6784], ["O", 0.9946, 0.4652, 0.9608], ["Sr", 0.3555, 0.9788, 0.8351], ["Si", 0.5414, 0.2889, 0.8701], ["Sr", 0.6711, 0.8167, 0.6796], ["Sr", 0.1324, 0.2318, 0.7501], ["Si", 0.1574, 0.0207, 0.9537]]}, "definitions": "The barrier for holes is the channel's valence edge less the insulator's, and that for electrons is the insulator's conduction edge less the channel's. By our own rule, the glass's valence edge passes over one filled level for every 20 anions, which in oxides usually puts it 0.2 to 0.7 eV under the highest, and with nitrogen can put it further. Its conduction edge passes over up to as many empty levels that are spread over fewer than ten atoms.", "run_times": ["r²SCAN and HSE06 on the channel's crystal (4 atoms): 11 s on 16 vCPUs (Intel Xeon).", "melt, quench and vibrations of the glass with PET-MAD, 6 runs (106 atoms): 1,825 to 1,887 s each on 4 vCPUs (AMD EPYC).", "r²SCAN relaxation of the glass in the DFT code, 6 runs (106 atoms): 138 to 912 s each on 16 vCPUs (AMD EPYC, Intel Xeon).", "levels of the glass in the DFT code, once with HSE06 and twice with dielectric-dependent PBE0, 6 runs (106 atoms): 237 to 476 s each on 16 vCPUs (AMD EPYC, Intel Xeon).", "melt and quench of the insulator on the channel with PET-MAD, 10 runs (292 atoms): 533 to 1,577 s each on 16 vCPUs (AMD EPYC, Intel Xeon).", "r²SCAN relaxation of the stack in the DFT code, 10 runs (382 atoms): 424 to 1,508 s each on 16 vCPUs (AMD EPYC, Intel Xeon)."]}